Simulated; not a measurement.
{"formula": "Tl2CuMn2Se6", "space_group": "C2/m", "property": "relaxed structure and formation energy", "method": {"name": "r²SCAN", "program": "our DFT code", "known_error": "On magnetic metals in our tests, it missed measured formation enthalpies by 0.08 eV per atom and volumes by 2% on average. Its competing phases and elements may have used any of our builds. Put on one zero, their energies agreed within 0.13 meV per atom in nine of ten, but about one magnetic run in fifty ended in another state."}, "notes": ["A learned potential took the relaxation's first steps, and DFT finished it. No distortion of lower symmetry was looked for, except any that an order of spins or orbitals brings, so the crystal may be unstable against one.", "The values with spin–orbit coupling rest on a further run, with no atom moved and the spins started along c. All the others leave it out. In our tests on six compounds, our DFT code and VASP differed by 0.01 eV per atom on average in the coupling's effect on the formation energy.", "The hull is built from a list of measured and predicted phases of these elements, in the same method. Most of those were relaxed by a learned potential and then loosely by DFT, which in a few left the potential's cell as it was.", "In our tests the cohesive energies of 22 transition metals missed by 0.4 eV per atom on average, and a compound carries its elements' errors in proportion.", "Without spin–orbit coupling, which lowers free atoms of Tl, Pb, Bi and Po, the cohesive energy is too high.", "The states at the Fermi level are averaged over about 0.1 eV.", "A label such as Se1 counts that element's sites, in the structure's order.", "Our list of phases has no other structure of this formula, so none was compared.", "Without a U, r²SCAN can turn an insulating sulfide or selenide with moments into a metal, as r²SCAN did GaV₄S₈ in our tests, though most such metals had no gap in HSE06 either.", "r²SCAN can give a metal moments that are too large, or that the real one lacks, and can choose the wrong order."], "values": {"formation_energy_eV_per_atom": -0.479, "energy_above_hull_meV_per_atom": 72, "cohesive_energy_eV_per_atom": 3.18, "band_gap_eV": 0.0, "states_at_fermi_level_per_eV_per_atom": 0.37, "unenhanced_sommerfeld_coefficient_mJ_per_K2_per_mol_of_atoms": 0.88, "density_g_per_cm3": 6.59, "volume_Å3_per_atom": 24.18, "magnetic_order": "ferrimagnetic", "kind_of_order_is_decided_in_this_method": true, "net_moment_μB_per_formula_unit": 5.24, "formation_energy_with_spin_orbit_eV_per_atom": -0.459, "band_gap_with_spin_orbit_eV": 0.0, "states_at_fermi_level_with_spin_orbit_per_eV_per_atom": 0.39, "dimensions_of_bonding": 3, "is_polar": false, "nearest_neighbours_Å": {"Cu–Se": 2.51, "Mn–Se": 2.51, "Tl–Se": 3.16}, "neighbours": {"Tl": "6 Se (2 at 3.16, 2 at 3.17 and 2 at 3.22 Å) and 3 Tl (1 at 3.65 and 2 at 3.76 Å)", "Cu": "6 Se (2 at 2.51 and 4 at 2.59 Å) [CuSe₆ octahedron, angles 85 to 95°]", "Mn": "6 Se (2 at 2.51 and 4 at 2.53 Å) [MnSe₆ octahedron, angles 82 to 94°]", "Se1": "1 Cu at 2.51 Å, 2 Mn at 2.53 Å and 2 Tl at 3.22 Å", "Se2": "2 Mn at 2.51 and 2.53 Å, 1 Cu at 2.59 Å and 2 Tl at 3.16 and 3.17 Å"}, "shortest_distances_of_other_pairs_Å": {"Mn–Mn": 3.67, "Cu–Mn": 3.69}, "lowest_mixture_of_other_formulas": [{"formula": "CuMn2Se4", "space_group": "Fd-3m", "share_of_atoms": 0.636, "formation_energy_eV_per_atom": -0.651, "structure_is_by_analogy": true}, {"formula": "TlSe", "space_group": "I4/mcm", "share_of_atoms": 0.364, "formation_energy_eV_per_atom": -0.377, "structure_is_from": "the Materials Project"}], "energy_above_that_mixture_meV_per_atom": 72}, "structure": {"cell": {"a": 6.422, "b": 11.19, "c": 7.704, "beta": 106.12}, "sites": [["Tl", "4g", 0, 0.163, 0], ["Cu", "2c", 0, 0, 0.5], ["Mn", "4h", 0, 0.3298, 0.5], ["Se", "4i", 0.2782, 0, 0.3262], ["Se", "8j", 0.2328, 0.1697, 0.6869]], "relaxed_in": "r²SCAN", "before_relaxation": {"source": "a calculated one from the Alexandria database", "space_group": "C2/m", "cell": {"a": 6.395, "b": 11.239, "c": 7.786, "beta": 105.92}, "sites": [["Tl", "4g", 0, 0.1604, 0], ["Cu", "2c", 0, 0, 0.5], ["Mn", "4h", 0, 0.3293, 0.5], ["Se", "4i", 0.2816, 0, 0.3312], ["Se", "8j", 0.234, 0.1726, 0.6838]]}}, "notes_on_the_results": {"notes": ["Through its 6 Se, Tl shares edges with 3 Tl, 2 Cu and 4 Mn, and corners with 2 Cu and 4 Mn. Through its 6 Se, Cu shares edges with 4 Tl and 6 Mn, and corners with 4 Tl. Through its 6 Se, Mn shares edges with 4 Tl, 3 Cu and 3 Mn, and corners with 4 Tl.", "The formation energy is relative to hcp Tl, fcc Cu, antiferromagnetic δ-Mn (lower in r²SCAN than its usual form) and trigonal Se."]}, "run_times": {"relaxation_and_ground_state": ["The learned potential PET-OMat, first guess at the structure, which DFT may not use (11 atoms): 5 s on 4 vCPUs (AMD EPYC).", "Our DFT code, r²SCAN single point (11 atoms, 40 k-points, spin-polarised): 26 s on 4 vCPUs (AMD EPYC).", "Our DFT code, r²SCAN single point (11 atoms, 180 k-points, spin-polarised, light settings): 24 s on 16 vCPUs (AMD EPYC).", "Our DFT code, r²SCAN relaxation, 7 runs (spin-polarised): from 51 s (11 atoms, 180 k-points, 7 steps) to 1.9 min (44 atoms, 105 k-points, 4 steps) on 16 vCPUs (Intel Xeon), summing to 8.4 min.", "Our DFT code, r²SCAN single point, 22 runs (spin-polarised, light settings): from 8 s (11 atoms, 180 k-points) to 53 s (22 atoms, 96 k-points) on 16 vCPUs, summing to 9.2 min.", "Our DFT code, r²SCAN single point with band energies (11 atoms, 384 k-points, bands at 227 k-points, spin-polarised): 67 s on 16 vCPUs (Intel Xeon).", "Our DFT code, r²SCAN single point with density of states (11 atoms, 80 k-points, 640-point k-mesh for the density of states, spin-polarised): 28 s on 16 vCPUs (Intel Xeon).", "Our DFT code, r²SCAN+SOC single point with density of states (11 atoms, 80 k-points, 640-point k-mesh for the density of states): 77 s on 16 vCPUs (Intel Xeon).", "Together these used 5.6 vCPU-hours."]}}